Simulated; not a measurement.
{"step": "Al(C2H5)3* → Al(C2H5)2* + C2H5*", "covered_by": "Al*, 4 in the cell, or 3.9 a nm²", "face": "IrAl(110)", "about": "Part of a network of reactions for the thermal atomic layer deposition of IrAl on itself. The slab was cut from the crystal at rev-vdW-DF2's lattice (a = 3.006 Å), and is 6.5 Å thick, with its lowest 50% of atoms held and Al and Ir outermost. In rev-vdW-DF2 it had the lowest surface energy, by only 1 to 3%, of 8 endings of 5 low-index faces that aren't polar, each in its smallest cell, at chemical potentials midway between those of the film's equilibria with its two neighbouring solids. In rev-vdW-DF2's tests of this slab with Cl, CO and an adatom, a finer k-mesh than the energies' moved an energy of adsorption by up to 0.04 eV (2.2%), a wider cell (where the site was the same) by 0.02 eV (1.0%), and more held layers by 0.08 eV (4.1%), where the percentages are of those energies' mean size.", "method": "Plane-wave PAW DFT in our DFT code. rev-vdW-DF2 made the structures and vibrations, from starts that learned potentials proposed, and r²SCAN+rVV10, optB88-vdW and RPBE are single points on those structures. optB88-vdW is close kin to rev-vdW-DF2, so their agreement shows little. RPBE has no dispersion, so it binds large fragments too weakly, to the slab and to each other. A star marks what is adsorbed. Energies are electronic, with no zero-point energy unless they say so. PET-MAD ran with D3 dispersion. The slab is Al32Ir32, with its lowest 32 atoms held, in a cell of 1.02 nm² by 27.5 Å, with a dipole correction. Its k-mesh is 2×2 shifted for structures and 3×3 for energies, which are extrapolated from a Gaussian smearing of 0.2 eV. Each energy had a search for lower electronic states. rev-vdW-DF2's also tested for a magnet, and the other methods have spin only where it found one. In a bond or a structure the slab's atoms are marked (s) and the layer's (l), and z is from the slab's highest atom under the layer alone. Atoms count as bonded within 1.22 times the sum of their covalent radii plus 0.1 Å, and hollows of different stacking aren't told apart. Wavenumbers are with the slab held still, so by the reduced mass the stretch of a bond to one of its atoms is too low, by up to about half where that atom is much the lighter. The layer is held still too, so the stretch of a heavy atom's bond to one of its light atoms can be several times too low. The layer serves as the surface. Its atoms stay near their places in the lowest arrangement found in which all touch the slab, and none of the slab's moves by over about 1.8 Å. Each energy is taken against that layer alone. Whatever the equation names is added to the whole layer. Whether such a layer would form, or last at a process's temperature, isn't tested here. Each reactant and product is at its lowest found, in a cell of its own with the whole layer.", "the_layer_alone_in_rev-vdW-DF2": {"copies_by_their_bonds": {"Al to 2 Al and 2 Ir": 4}}, "search": "The learned potential PET-MAD began 18 scans and 40 guesses with the bonds half made, and refined the lowest. DFT tried 3 of its lowest paths, and a lower one may exist. Moves between sites are taken to be faster than the step.", "known_errors": ["Against 15 barriers of small molecules on Ru, Rh, Ir and NiAl, derived from measurements (three are those of functionals that match molecular beams, one of them RPBE), the mean absolute error was 0.41 eV (46% of the mean size) in rev-vdW-DF2, 0.50 (55%) in r²SCAN+rVV10, 0.35 (39%) in optB88-vdW and 0.16 (18%) in RPBE. On average rev-vdW-DF2 put the 7 from the gas 0.56 eV (77%) too low, the 5 splittings on the surface 0.29 eV (31%) too low and the 3 recombinations 0.28 eV (22%) too high. In rev-vdW-DF2, 29 differences between them of over 0.2 eV (0.87 on average) were 58% off, and 86% had the right sign. So rev-vdW-DF2 missed our pass mark (0.2 eV and 25%, with differences under 50% off and 85% right in sign). RPBE met it. Trends between faces are barely tested. No measured case had a halogen, a precursor or a large ligand, or was on Mo or a silicide.", "In all 26 whole reactions that were checked against tabulated enthalpies (of metal halides, carbonyls and RuO₄), all four methods put the way from the gaseous precursor to the film too far uphill, by a mean 1.6 to 1.9 eV a molecule (47% to 57% of the mean size). Their spread doesn't show this error, and how it's shared among the steps is unknown.", "That check is of clean faces. Among spectators only two values were checked, water's binding among O on Ru and CO's barrier to burning among O on Rh (with 0.44 of a layer, against the measured 0.5), and the mean absolute error was 0.18 eV (20% of the mean size) in rev-vdW-DF2, 0.33 (37%) in r²SCAN+rVV10, 0.18 (21%) in optB88-vdW and 0.27 (30%) in RPBE. These are too few for a pass.", "A lower arrangement may exist. A fragment that is no step's reactant has seldom had such a start.", "Of 161 random states and tops on covered faces, a search twice as long from another seed found one lower by over 0.1 eV for 29 (18%), by 1.12 eV at most, and only a higher one for 25. It found one for 1 of the 2 that had none.", "In 14 random cases with no spin in the narrower cells, VASP's r²SCAN+rVV10 gave the saddles' heights over their two ends within 0.008 eV of this program's on average (1.0% of their mean size), and 0.04 eV at worst."], "outcome": "In DFT a rough band between a minimum of the reactants and one of the products showed no saddle above both, so the top is the highest minimum on it.", "top_above_the_free_molecule_eV": {"covered": {"rev-vdW-DF2": -1.75, "r²SCAN+rVV10": -1.99, "optB88-vdW": -1.87, "RPBE": -0.91, "range": "1.08 eV, 66% of their mean size (0.24 eV without RPBE)", "signs": "agree"}}, "in_rev-vdW-DF2": {"apart": {}, "along_the_path": {"before": {"eV_against_the_top_on_the_structures_mesh": 0.0, "parting_Al1–C16_Å": 2.71, "bonded": "Al to 2 Al; C to 1 Al"}, "top": {"eV_against_the_top_on_the_structures_mesh": 0.0, "parting_Al1–C16_Å": 2.71, "bonded": "Al to 2 Al; C to 1 Al"}, "after": {"eV_against_the_top_on_the_structures_mesh": -0.16, "parting_Al1–C16_Å": 3.52, "bonded": "Al to 1 Al; C to 1 Al"}}, "at_the_top": {"bonds_to_the_slab_Å": {"Al1–Al(l)": [2.68, 3.02], "C16–Al(l)": [2.02]}, "own_bonds_Å": {"Al1–C2": 2.0, "C2–C5": 1.53, "Al1–C9": 1.99, "C9–C12": 1.54, "C16–C19": 1.54}, "bader_charge_e": -0.48, "bader_charges_e": {"Al1": 1.77, "C2": -0.66, "C5": 0.03, "C9": -0.65, "C12": 0.04, "C16": -0.76, "C19": 0.03}, "work_function_eV": {"the_layer_alone": 4.16, "with_it": 4.14}, "structure_Å": "Al1 0.00 0.00 3.84; C2 0.80 1.82 4.00; H3 1.31 2.05 3.05; H4 1.61 1.70 4.74; C5 -0.09 3.01 4.41; H6 -0.61 2.84 5.36; H7 -0.86 3.21 3.64; H8 0.49 3.94 4.52; C9 -0.31 -1.17 5.43; H10 -1.17 -0.81 6.02; H11 0.57 -1.01 6.08; C12 -0.46 -2.67 5.13; H13 -1.33 -2.88 4.49; H14 0.42 -3.06 4.58; H15 -0.56 -3.27 6.04; C16 -2.60 0.73 3.66; H17 -3.15 1.69 3.54; H18 -1.96 0.96 4.53; C19 -3.58 -0.41 4.00; H20 -3.05 -1.35 4.18; H21 -4.28 -0.59 3.18; H22 -4.16 -0.18 4.91; Al(l) 0.93 -1.35 1.72; Al(l) -2.05 0.69 1.73"}}, "notes": ["Al(C2H5)3* has no energy on this layer, as no state was found in which both stay whole.", "On the clean face's lowest proposed path DFT found no saddle, as it only falls towards the products, so there is no top to compare."], "run_times": ["a search for a fragment's layers with the learned potential PET-MAD (84 atoms): 885 s on 16 vCPUs (AMD EPYC).", "anneals by molecular dynamics, and relaxations with a learned potential, and not DFT (68 atoms): 103 s on one shared H100.", "relaxations with a learned potential, and not DFT (68 atoms): 1 s on one shared H100.", "rev-vdW-DF2 relaxation of a slab in our DFT code, 5 runs (68 atoms): 38 to 65 s each on 16 vCPUs (AMD EPYC, Intel Xeon).", "rev-vdW-DF2 single point on a slab in our DFT code, with a search for lower electronic states, 4 runs (68 to 90 atoms): 19 to 671 s each on 16 vCPUs (AMD EPYC, Intel Xeon).", "a search for a fragment's poses with the learned potential PET-MAD (90 atoms): 1,889 s on 16 vCPUs (AMD EPYC).", "a search for a step's saddles with the learned potential PET-MAD (90 atoms): 1,096 s on 16 vCPUs (Intel Xeon).", "rev-vdW-DF2 search for a saddle and its ends in our DFT code, with the learned potential PET-MAD choosing the steps (90 atoms): 1,477 s on 16 vCPUs (Intel Xeon).", "r²SCAN+rVV10 single point on a slab in our DFT code, with a search for lower electronic states, 2 runs (68 to 90 atoms): 210 to 224 s each on 16 vCPUs (Intel Xeon).", "optB88-vdW single point on a slab in our DFT code, with a search for lower electronic states, 2 runs (68 to 90 atoms): 30 to 64 s each on 16 vCPUs (AMD EPYC, Intel Xeon).", "RPBE single point on a slab in our DFT code, with a search for lower electronic states, 2 runs (68 to 90 atoms): 38 to 40 s each on 16 vCPUs (AMD EPYC, Intel Xeon).", "rev-vdW-DF2 force constants of an adsorbate by finite differences in our DFT code, 4 runs (90 atoms): 386 to 611 s each on 16 vCPUs (AMD EPYC, Intel Xeon)."]}